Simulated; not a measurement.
{"material": "amorphous SiO₂/largely crystalline HfO₂ with an oxide layer of 75% Mg and 25% Zr", "family": "dipole layers between amorphous silica and largely crystalline hafnia", "design": {"dopant": "Zr", "codopant": "Mg", "share": 75}, "added_cations_1e14_per_cm2": {"Mg": 5.44, "Zr": 1.81}, "method": "Learned potentials made this structure. NEP89 quenched the two films, and PET-MAD relaxed them, and then, with every mass set to 25 u, melted the middle of the stack at 5000 K, held it at 3200 K for 4.5 ps, cooled it to 1400 K in 9 ps and then to 100 K, and relaxed it. r²SCAN at 500 eV (PAW, Γ point, dipole correction) then relaxed it for up to 12 steps, towards 0.12 eV/Å. Atoms tagged 0 stayed where the potentials put them, and those tagged 2 moved as one body. The undoped stacks' and crystalline oxides' values were calculated beforehand in the DFT code, with the same PAW files. A threshold shift is the vacuum step of a blank, which is the same stack with a layer of HfO₂, less this stack's.", "check_against_measurements": "This method missed its check: for six elements, differences between mean shifts were 0.32 V off, where 0.25 was allowed and predicting no change gives 0.44. That supports a large change's direction, and not its size. The other quantities are unchecked. No measured shift was compared for Zr.", "limits": "There is no silicon channel, gate metal or fixed charge, and the layer was put at the interface by hand. The potentials have no explicit long-range electrostatics. PET-MAD's energies favour large dipoles more than r²SCAN's do, so it probably exaggerates differences between layers. The slab's free faces can set its gap. The melt's height is fixed by an assumed volume for each oxide, which the added thickness mostly repeats.", "note": "This is one small glass. Its step scatters from glass to glass by 0.6 to 1.2 V, depending on the layer, so only the mean of many is a prediction. A state's shares are as the DFT code divides it among the atoms, and another division would give other shares.", "zero_of_the_shifts": "The blank only adds HfO₂ to HfO₂, which should shift nothing, yet its vacuum step lies 0.26 ± 0.05 V from that of the stack with no layer, for an unknown cause. So the zero of these shifts is unsure by about that much, and those from the blank were mostly more negative than the measured ones. This layer's mean shift is negative from the blank and positive from the stack with no layer, so the calculation doesn't show which way it moves a threshold.", "threshold_shift_of_all_cells_V": {"mean": -0.155, "standard_error": 0.074, "cells": 128, "mean_from_the_stack_with_no_layer": 0.11}, "r2SCAN": {"vacuum_step_hafnia_less_silica_eV": -1.653, "slab_gap_eV": 3.678, "highest_filled_state_shares": {"O": 0.95, "Si": 0.03, "Hf": 0.0, "Mg": 0.02, "Zr": 0.0}, "lowest_empty_state_shares": {"O": 0.44, "Si": 0.0, "Hf": 0.55, "Mg": 0.01, "Zr": 0.0}, "threshold_shift_V": 0.905, "largest_force_left_eV_per_angstrom": 0.694, "dopants": {"Mg": {"effective_coordination_number": 4.09, "oxygen_bond_angstrom": 2.015, "share_of_its_oxygens_on_Si": 0.59, "share_of_its_oxygens_on_Hf": 0.5}, "Zr": {"effective_coordination_number": 5.31, "oxygen_bond_angstrom": 2.089, "share_of_its_oxygens_on_Si": 0.18, "share_of_its_oxygens_on_Hf": 0.82}}, "Si_O_Si_bridges": 41, "oxygens_on_one_Si": 14, "O_O_bonds": 0}, "structure_from_the_learned_potentials": {"cell_angstrom": [10.5, 10.5, 28.0], "elements": "O Si Si O Si Si O O O O O O O O Si Si O Si O O Si O Si O O O O O O O O O Si Si Si Si O Si O O O O O O O O O Si Si Si O O Si O Si Si Si O O Si O Si O O O O O O O O Si O O O O Hf O Hf Hf O O Hf O O Hf O O O O O O O O O Hf O O O O Hf Hf O Hf Hf Hf O O Hf O Hf O O Hf Hf Hf O Hf O Hf Hf O Hf O O O O O O O O O O O O Hf O O Hf O O Hf Hf O O Mg O Mg O O O O Mg O O Mg Zr O O Mg O Mg Zr", "tags": "001111010100100111101010100001111000001110011111100001000101111000001001212112212111211222221112121212211222212222211212111111122121111222211212111111111111111111", "positions_angstrom": [[3.792, 8.636, 7.563], [7.759, 6.128, 5.83], [9.835, 1.002, 9.283], [3.987, 7.851, 12.28], [0.014, 8.718, 8.823], [1.694, 10.226, 10.662], [2.529, 9.743, 5.634], [2.722, 2.753, 9.462], [0.84, 8.974, 7.437], [9.724, 7.321, 8.915], [9.82, 1.981, 7.966], [0.315, 0.647, 5.946], [1.06, 8.845, 10.08], [5.934, 2.507, 5.54], [5.158, 8.145, 8.304], [7.75, 8.025, 13.692], [6.248, 5.102, 11.201], [3.156, 1.334, 8.905], [8.29, 3.53, 11.665], [5.305, 6.587, 7.922], [1.892, 1.042, 15.301], [7.894, 6.068, 7.441], [2.561, 4.12, 10.361], [7.062, 10.428, 5.494], [6.626, 3.127, 9.5], [6.581, 5.103, 5.382], [7.075, 1.338, 7.692], [5.059, 8.904, 5.256], [7.426, 7.683, 5.421], [5.299, 8.32, 9.955], [1.998, 10.304, 12.227], [8.826, 1.479, 10.422], [7.319, 4.234, 10.475], [0.003, 4.905, 5.969], [1.467, 10.311, 6.719], [2.9, 5.617, 5.763], [6.392, 8.9, 7.562], [5.436, 4.038, 5.847], [2.967, 3.714, 11.885], [1.088, 4.702, 10.31], [10.254, 4.958, 13.384], [0.161, 3.307, 5.816], [8.515, 2.015, 5.643], [3.819, 5.036, 9.703], [0.722, 0.935, 10.141], [9.7, 1.883, 13.091], [6.23, 0.655, 10.144], [8.589, 1.906, 11.97], [6.107, 1.685, 8.916], [7.073, 1.446, 6.073], [10.377, 5.223, 7.568], [4.625, 1.343, 8.271], [3.629, 8.592, 5.927], [8.628, 5.044, 9.744], [6.535, 8.962, 5.923], [9.963, 1.967, 6.346], [4.356, 5.309, 8.187], [5.104, 10.036, 12.147], [9.2, 5.596, 5.248], [5.89, 0.887, 11.714], [3.143, 0.163, 10.036], [5.31, 8.476, 11.612], [9.472, 9.97, 8.869], [1.372, 5.433, 5.295], [4.016, 4.548, 5.176], [2.956, 5.472, 7.388], [5.168, 4.098, 7.462], [2.117, 0.875, 7.792], [5.323, 4.446, 14.1], [3.246, 7.139, 5.355], [9.157, 5.873, 8.421], [9.258, 7.997, 13.086], [4.224, 7.49, 22.824], [7.803, 1.239, 18.96], [0.726, 10.304, 22.779], [6.075, 5.469, 18.63], [4.229, 9.272, 19.096], [0.726, 3.684, 21.289], [4.226, 8.936, 21.302], [5.985, 9.272, 17.201], [5.978, 5.099, 20.808], [2.658, 5.517, 18.673], [0.736, 6.3, 18.798], [5.852, 4.108, 17.102], [4.225, 3.683, 21.291], [2.611, 1.322, 16.852], [4.147, 1.289, 18.978], [5.978, 10.349, 20.818], [0.725, 5.049, 22.764], [7.724, 10.303, 22.779], [7.728, 5.05, 22.764], [2.476, 5.098, 20.808], [7.529, 3.98, 19.132], [2.401, 9.146, 17.285], [2.488, 0.002, 18.714], [7.723, 2.246, 22.82], [9.77, 3.802, 17.875], [7.723, 7.49, 22.823], [3.078, 0.929, 14.25], [5.975, 6.346, 22.394], [10.434, 6.778, 14.11], [4.224, 2.244, 22.822], [0.726, 8.937, 21.304], [0.662, 2.583, 17.339], [9.434, 0.02, 18.692], [2.476, 2.569, 21.007], [9.476, 7.823, 21.013], [7.726, 8.937, 21.303], [9.474, 10.349, 20.823], [6.013, 0.122, 18.721], [5.975, 7.822, 21.011], [2.475, 10.35, 20.82], [9.475, 6.344, 22.394], [9.474, 1.102, 22.403], [2.475, 6.345, 22.394], [0.694, 9.173, 19.175], [7.804, 2.763, 17.489], [0.726, 2.246, 22.819], [0.821, 7.826, 17.455], [5.975, 1.098, 22.401], [7.846, 9.097, 14.969], [2.997, 8.98, 13.604], [4.376, 6.582, 18.821], [7.719, 9.21, 19.075], [2.305, 3.798, 17.658], [4.953, 2.13, 12.011], [9.49, 9.131, 17.171], [9.475, 2.57, 21.009], [4.23, 10.302, 22.776], [10.206, 6.901, 16.067], [4.227, 5.049, 22.765], [2.561, 6.695, 17.033], [0.936, 2.441, 15.323], [9.345, 1.317, 16.911], [4.208, 8.05, 17.098], [9.476, 5.098, 20.807], [5.974, 2.57, 21.008], [7.724, 3.685, 21.29], [2.476, 7.824, 21.012], [4.318, 4.013, 19.152], [4.249, 2.69, 17.607], [2.475, 1.1, 22.402], [5.904, 6.695, 16.7], [0.726, 7.49, 22.823], [3.084, 1.764, 12.477], [6.682, 8.09, 12.451], [9.388, 5.442, 18.857], [7.644, 6.614, 14.536], [7.851, 6.524, 18.306], [8.1, 3.642, 15.595], [0.742, 1.236, 18.83], [10.096, 4.602, 11.445], [1.631, 7.634, 13.836], [0.901, 10.289, 15.251], [4.888, 4.153, 12.238], [6.577, 5.055, 15.29], [5.988, 1.625, 17.25], [4.058, 8.586, 15.217], [9.467, 10.297, 15.428], [7.303, 1.072, 12.495], [9.79, 3.311, 14.383], [7.6, 8.107, 17.013]]}, "structure_after_r2SCAN": {"cell_angstrom": [10.5, 10.5, 28.0], "elements": "O Si Si O Si Si O O O O O O O O Si Si O Si O O Si O Si O O O O O O O O O Si Si Si Si O Si O O O O O O O O O Si Si Si O O Si O Si Si Si O O Si O Si O O O O O O O O Si O O O O Hf O Hf Hf O O Hf O O Hf O O O O O O O O O Hf O O O O Hf Hf O Hf Hf Hf O O Hf O Hf O O Hf Hf Hf O Hf O Hf Hf O Hf O O O O O O O O O O O O Hf O O Hf O O Hf Hf O O Mg O Mg O O O O Mg O O Mg Zr O O Mg O Mg Zr", "tags": "001111010100100111101010100001111000001110011111100001000101111000001001212112212111211222221112121212211222212222211212111111122121111222211212111111111111111111", "positions_angstrom": [[3.792, 8.636, 7.563], [7.759, 6.128, 5.83], [9.752, 0.989, 9.254], [3.684, 8.033, 12.172], [0.005, 8.721, 8.802], [1.616, 10.325, 10.616], [2.529, 9.743, 5.634], [2.62, 2.984, 9.089], [0.84, 8.974, 7.437], [9.727, 7.318, 8.932], [9.82, 1.981, 7.966], [0.315, 0.647, 5.946], [1.122, 8.921, 9.982], [5.934, 2.507, 5.54], [5.158, 8.145, 8.304], [7.818, 8.189, 13.19], [6.335, 5.127, 11.172], [3.13, 1.498, 8.83], [8.362, 3.494, 11.675], [5.305, 6.587, 7.922], [2.082, 1.37, 14.833], [7.894, 6.068, 7.441], [2.495, 4.206, 10.192], [7.062, 10.428, 5.494], [6.675, 3.102, 9.497], [6.581, 5.103, 5.382], [7.075, 1.338, 7.692], [5.059, 8.904, 5.256], [7.426, 7.683, 5.421], [5.129, 8.378, 9.918], [1.79, 10.286, 12.177], [8.749, 1.414, 10.422], [7.367, 4.198, 10.479], [0.003, 4.905, 5.969], [1.467, 10.311, 6.719], [2.9, 5.617, 5.763], [6.392, 8.9, 7.562], [5.436, 4.038, 5.847], [2.853, 3.62, 11.653], [1.104, 4.956, 10.163], [10.348, 5.114, 13.183], [0.161, 3.307, 5.816], [8.515, 2.015, 5.643], [3.873, 5.08, 9.731], [0.636, 1.005, 10.093], [9.584, 1.696, 13.148], [6.281, 0.573, 10.07], [8.528, 1.848, 11.96], [6.114, 1.67, 8.911], [7.073, 1.446, 6.073], [10.377, 5.223, 7.568], [4.625, 1.343, 8.271], [3.629, 8.592, 5.927], [8.667, 5.018, 9.739], [6.535, 8.962, 5.923], [9.963, 1.967, 6.346], [4.356, 5.309, 8.187], [4.937, 10.177, 12.036], [9.2, 5.596, 5.248], [5.866, 0.923, 11.598], [3.056, 0.567, 10.191], [5.056, 8.602, 11.553], [9.437, 9.951, 8.843], [1.372, 5.433, 5.295], [4.016, 4.548, 5.176], [2.956, 5.472, 7.388], [5.168, 4.098, 7.462], [2.117, 0.875, 7.792], [5.142, 4.688, 13.801], [3.246, 7.139, 5.355], [9.157, 5.873, 8.421], [9.294, 8.007, 12.476], [4.419, 7.794, 22.215], [7.993, 1.523, 18.355], [0.921, 10.608, 22.17], [6.256, 5.756, 18.094], [4.422, 9.571, 18.505], [0.921, 3.988, 20.68], [4.421, 9.24, 20.693], [6.239, 9.524, 16.661], [6.173, 5.403, 20.198], [2.834, 5.849, 18.086], [0.961, 6.671, 18.179], [6.012, 4.374, 16.575], [4.42, 3.988, 20.682], [2.779, 1.656, 16.355], [4.348, 1.582, 18.404], [6.173, 10.653, 20.208], [0.92, 5.354, 22.155], [7.918, 10.608, 22.169], [7.923, 5.355, 22.155], [2.671, 5.402, 20.199], [7.701, 4.252, 18.547], [2.647, 9.459, 16.664], [2.672, 0.293, 18.111], [7.918, 2.55, 22.211], [9.938, 4.158, 17.259], [7.918, 7.795, 22.213], [3.287, 1.093, 13.85], [6.17, 6.65, 21.785], [10.108, 6.886, 13.979], [4.419, 2.548, 22.213], [0.921, 9.242, 20.695], [0.828, 2.919, 16.807], [9.659, 0.344, 18.077], [2.671, 2.874, 20.398], [9.671, 8.127, 20.403], [7.92, 9.241, 20.694], [9.669, 10.654, 20.213], [6.207, 0.42, 18.107], [6.17, 8.127, 20.402], [2.67, 10.654, 20.21], [9.67, 6.649, 21.785], [9.669, 1.407, 21.794], [2.67, 6.65, 21.785], [0.913, 9.47, 18.523], [7.945, 3.051, 16.929], [0.92, 2.55, 22.209], [1.018, 8.126, 16.729], [6.17, 1.403, 21.792], [8.096, 9.227, 14.438], [2.744, 9.141, 13.643], [4.57, 6.89, 18.281], [7.985, 9.513, 18.49], [2.464, 4.112, 17.127], [5.042, 2.274, 11.682], [9.722, 9.513, 16.54], [9.67, 2.875, 20.399], [4.424, 10.606, 22.167], [9.794, 7.017, 15.983], [4.422, 5.354, 22.155], [2.794, 6.991, 16.448], [1.137, 2.744, 14.786], [9.545, 1.695, 16.313], [4.47, 8.328, 16.616], [9.671, 5.402, 20.197], [6.169, 2.875, 20.398], [7.919, 3.989, 20.68], [2.671, 8.128, 20.403], [4.498, 4.314, 18.578], [4.418, 2.996, 17.052], [2.67, 1.405, 21.792], [6.167, 6.937, 16.171], [0.92, 7.794, 22.214], [3.198, 1.683, 12.018], [6.516, 8.221, 12.222], [9.623, 5.847, 18.198], [7.854, 6.726, 13.983], [7.963, 6.87, 17.996], [8.124, 3.903, 15.028], [0.924, 1.565, 18.28], [10.117, 4.822, 11.272], [1.314, 7.901, 14.43], [1.12, 10.592, 14.8], [4.76, 4.257, 11.961], [6.575, 5.297, 14.775], [6.153, 1.907, 16.661], [4.34, 8.804, 14.728], [9.629, 10.724, 14.714], [7.221, 1.059, 12.477], [9.829, 3.432, 14.072], [7.933, 8.35, 16.594]]}, "run_times": ["melt and quench of 2 cells with the learned potential PET-MAD, 64 runs (162 atoms): 2,016 to 4,498 s each on 4 vCPUs (AMD EPYC, Intel Xeon).", "r²SCAN relaxation, 128 runs (162 atoms): 100 to 1,011 s each on 16 vCPUs (AMD EPYC, Intel Xeon).", "HSE06 single point, 4 runs (162 atoms): 415 to 846 s each on 16 vCPUs (AMD EPYC, Intel Xeon)."]}